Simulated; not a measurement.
{"material": "amorphous Nb₀.₉Ga₀.₁O₂.₄ on InGaAs₂", "family": "amorphous insulators on silicon, germanium and other cubic channels", "design": {"channel": "InGaAs2", "host": "Nb", "guest": "Ga", "share": 0.1, "nitrogen": 0}, "what": "one periodic stack of amorphous Nb₀.₉Ga₀.₁O₂.₄ and InGaAs₂(001), with two interfaces", "formula": "Ga28In24Nb36As40O108", "method": "A stack is periodic, with two abrupt interfaces on InGaAs₂(001), and has no native oxide, interlayer, hydrogen or fixed charge. Both of the channel's faces end in Ga and In. The insulator has just enough extra anions to take the electrons of the faces' cut bonds. The channel is an unstrained, ordered cell of eight atoms, and not a random alloy. The insulator was melted and quenched between the faces by the learned potential PET-MAD, with every mass set to 25 u, under restraints that keep the channel whole, its back bonds free of anions, the anions apart and the film unpolarised. Then r²SCAN relaxed it for up to about eight steps at one k-point, with the channel's inner planes held, and lined up the two sides by the potentials at their atoms. The insulator's edges are medians over 6 cells of the glass alone, which PET-MAD quenched and r²SCAN relaxed. They are from PBE0 with 1/ε∞ of exact exchange, in one snapshot of PET-MAD's zero-point and 300 K vibrations. The channel's edges are HSE06's at r²SCAN's lattice, with the valence edge raised as spin–orbit coupling raises r²SCAN's. The code is our DFT code, but for the channel's lattice and spin–orbit shift and the glass's ε∞, which are VASP's.", "check_against_measurements": {"summary": "This method failed its check, against internal photoemission from one group on 12 channels and photoemission from seven groups on silicon. Between channels, a change in the insulator's conduction edge over the channel's valence edge was 0.68 eV off (root mean square), where 0.5 was allowed and predicting no change gives 0.70. A change of insulator was 0.69 eV off for electrons, against 0.64, and 0.87 for holes, against 0.92. Without silica, both were about twice as far off as predicting no change. Against internal photoemission, the conduction edges of insulators other than silica lay 0.5 eV too low on silicon, on average, and 0.5 eV too high on germanium. Barriers for holes were 0.7 eV too high on average, and Al₂O₃'s and HfO₂'s on silicon 0.9 to 2.3 eV too high. Nine of the alloy channels weren't compared, SiGe among them. The channel's gap, which the barrier for electrons subtracts, is unchecked, as are the density, the permittivity and the bonds.", "properties": {}}, "caveats": ["The potential feels no long-range field, and it sets where the ions near the interface end up, and so the interface's dipole. Melting eight pairs again in r²SCAN moved their mean barriers by up to 0.7 eV, and the standard errors leave that out.", "A stack has a gap if r²SCAN gives it over 0.3 eV at its one k-point. The others are averaged in, and the mean is unsound if they are the majority.", "By our own rule, a cell is partly crystallised if its cations' strongest Bragg peak is over half a perfect crystal's. Glassy ones have 0.15 to 0.4 of it, and some lie between.", "The hybrid's gaps of these glasses can miss those of real films by about 2 eV either way. Silica's is 9.9 eV against a measured 8.9 (Afanas'ev and Stesmans, 2000)."], "this_stack": {"electron_barrier_ev": 1.803, "hole_barrier_ev": 3.085, "r2scan_gap_at_one_k_point_ev": 1.395}, "mean_of_all_stacks": {"electron_barrier_ev": 1.681, "hole_barrier_ev": 3.207, "percent_with_a_gap": 100.0}, "partly_crystallised": false, "strongest_bragg_peak_of_the_cations": 0.217, "mean_atom_of_the_channel_faces": {"bonds_to_insulator_anions": 2.312, "bonds_to_insulator_cations": 0.0, "bonds_along_the_face": 0.0, "share_with_under_four_bonds": 0.0}, "largest_force_left_ev_angstrom": 0.085, "quench_ps": 13.8, "structure_from_learned_potential": {"lattice_angstrom": [[11.782, 0.0, 0.0], [0.0, 11.782, 0.0], [0.0, 0.0, 37.647]], "sites_fractional": [["Ga", 0.9989, 0.9775, 0.3909], ["In", 0.269, 0.2801, 0.3913], ["Ga", 0.9889, 0.5236, 0.3872], ["In", 0.246, 0.7456, 0.392], ["Ga", 0.462, 0.0002, 0.3826], ["In", 0.7968, 0.2738, 0.3914], ["Ga", 0.4835, 0.4871, 0.4069], ["In", 0.7858, 0.7891, 0.3898], ["As", 0.1114, 0.3844, 0.3548], ["As", 0.3751, 0.1436, 0.3457], ["As", 0.1143, 0.8629, 0.3505], ["As", 0.3922, 0.616, 0.3586], ["As", 0.6226, 0.3752, 0.3544], ["As", 0.8952, 0.1192, 0.3523], ["As", 0.6119, 0.8808, 0.3557], ["As", 0.8785, 0.6411, 0.347], ["Ga", 0.0025, 0.2488, 0.3132], ["In", 0.2456, 0.9976, 0.3123], ["Ga", 0.0011, 0.7508, 0.3098], ["In", 0.2541, 0.5033, 0.3144], ["Ga", 0.5136, 0.2611, 0.3123], ["In", 0.7496, 0.0044, 0.3137], ["Ga", 0.5012, 0.7464, 0.3153], ["In", 0.7445, 0.4969, 0.313], ["As", 0.1151, 0.125, 0.2738], ["As", 0.385, 0.375, 0.2738], ["As", 0.1151, 0.625, 0.2738], ["As", 0.385, 0.875, 0.2738], ["As", 0.6151, 0.125, 0.2738], ["As", 0.885, 0.375, 0.2738], ["As", 0.6151, 0.625, 0.2738], ["As", 0.885, 0.875, 0.2738], ["Ga", 0.0, 0.0, 0.2347], ["In", 0.25, 0.25, 0.2347], ["Ga", 0.0, 0.5, 0.2347], ["In", 0.25, 0.75, 0.2347], ["Ga", 0.5, 0.0, 0.2347], ["In", 0.75, 0.25, 0.2347], ["Ga", 0.5, 0.5, 0.2347], ["In", 0.75, 0.75, 0.2347], ["As", 0.1151, 0.375, 0.1956], ["As", 0.385, 0.125, 0.1956], ["As", 0.1151, 0.875, 0.1956], ["As", 0.385, 0.625, 0.1956], ["As", 0.6151, 0.375, 0.1956], ["As", 0.885, 0.125, 0.1956], ["As", 0.6151, 0.875, 0.1956], ["As", 0.885, 0.625, 0.1956], ["Ga", 0.0, 0.25, 0.1565], ["In", 0.25, 0.0, 0.1565], ["Ga", 0.0, 0.75, 0.1565], ["In", 0.25, 0.5, 0.1565], ["Ga", 0.5, 0.25, 0.1565], ["In", 0.75, 0.0, 0.1565], ["Ga", 0.5, 0.75, 0.1565], ["In", 0.75, 0.5, 0.1565], ["As", 0.1151, 0.125, 0.1174], ["As", 0.385, 0.375, 0.1174], ["As", 0.1151, 0.625, 0.1174], ["As", 0.385, 0.875, 0.1174], ["As", 0.6151, 0.125, 0.1174], ["As", 0.885, 0.375, 0.1174], ["As", 0.6151, 0.625, 0.1174], ["As", 0.885, 0.875, 0.1174], ["Ga", 0.0019, 0.0013, 0.08], ["In", 0.2463, 0.2549, 0.0773], ["Ga", 0.9924, 0.5068, 0.0821], ["In", 0.2561, 0.7523, 0.0767], ["Ga", 0.4957, 0.0025, 0.0766], ["In", 0.7428, 0.2559, 0.075], ["Ga", 0.4974, 0.5036, 0.0774], ["In", 0.743, 0.7544, 0.0773], ["As", 0.1084, 0.396, 0.0426], ["As", 0.376, 0.126, 0.0371], ["As", 0.1171, 0.8827, 0.0392], ["As", 0.3995, 0.6394, 0.0329], ["As", 0.6123, 0.3954, 0.0369], ["As", 0.8911, 0.1198, 0.0408], ["As", 0.6191, 0.8849, 0.035], ["As", 0.8727, 0.6136, 0.0424], ["Ga", 0.977, 0.2767, 0.0066], ["In", 0.2379, 0.0074, 0.9945], ["Ga", 0.9888, 0.7483, 0.0105], ["In", 0.2142, 0.5582, 0.0055], ["Ga", 0.4931, 0.2629, 0.0024], ["In", 0.788, 0.976, 0.9977], ["Ga", 0.5492, 0.7443, 0.9902], ["In", 0.7626, 0.5018, 0.9893], ["O", 0.7829, 0.3784, 0.4778], ["O", 0.013, 0.5033, 0.9006], ["O", 0.8549, 0.4526, 0.4076], ["O", 0.3316, 0.9231, 0.3992], ["Nb", 0.4287, 0.8944, 0.9205], ["Ga", 0.6724, 0.7365, 0.4715], ["O", 0.1649, 0.4508, 0.8024], ["O", 0.1114, 0.0308, 0.4222], ["O", 0.2353, 0.2678, 0.9103], ["O", 0.6881, 0.9714, 0.6824], ["O", 0.1927, 0.0532, 0.6252], ["Nb", 0.2763, 0.027, 0.4364], ["O", 0.7651, 0.5442, 0.7177], ["Nb", 0.0557, 0.1763, 0.4551], ["O", 0.0531, 0.2491, 0.7969], ["O", 0.4446, 0.0863, 0.4275], ["Nb", 0.156, 0.0557, 0.8169], ["O", 0.6238, 0.4715, 0.431], ["O", 0.7962, 0.0899, 0.9548], ["Nb", 0.8975, 0.8107, 0.865], ["O", 0.6846, 0.1797, 0.9054], ["O", 0.157, 0.6938, 0.9036], ["O", 0.3632, 0.9541, 0.9602], ["O", 0.34, 0.8158, 0.8849], ["O", 0.8224, 0.9677, 0.8842], ["O", 0.4271, 0.3377, 0.4132], ["Nb", 0.8874, 0.4049, 0.8815], ["O", 0.1102, 0.1966, 0.6706], ["Ga", 0.8413, 0.6374, 0.5274], ["Nb", 0.8903, 0.3624, 0.6674], ["Nb", 0.1952, 0.3533, 0.6818], ["Nb", 0.3859, 0.697, 0.5749], ["O", 0.3631, 0.3705, 0.769], ["O", 0.6328, 0.6546, 0.6472], ["O", 0.9748, 0.968, 0.6482], ["O", 0.2276, 0.6509, 0.5891], ["O", 0.863, 0.8785, 0.8199], ["O", 0.9397, 0.7283, 0.5022], ["O", 0.4723, 0.596, 0.7119], ["O", 0.6783, 0.7449, 0.7092], ["Nb", 0.7318, 0.266, 0.948], ["Nb", 0.9015, 0.2834, 0.8057], ["O", 0.395, 0.6257, 0.628], ["O", 0.7981, 0.3655, 0.7748], ["O", 0.5631, 0.3557, 0.7122], ["O", 0.9521, 0.4383, 0.8282], ["O", 0.8586, 0.2607, 0.8509], ["O", 0.8416, 0.1358, 0.7878], ["O", 0.8261, 0.7338, 0.6311], ["O", 0.3768, 0.8402, 0.58], ["O", 0.0184, 0.1137, 0.5836], ["O", 0.7193, 0.9267, 0.763], ["O", 0.8722, 0.3061, 0.9198], ["Nb", 0.4397, 0.6877, 0.6724], ["Nb", 0.9192, 0.8936, 0.4782], ["O", 0.0469, 0.8205, 0.4574], ["Ga", 0.5687, 0.9522, 0.6504], ["Nb", 0.2054, 0.6351, 0.6377], ["Nb", 0.0463, 0.5699, 0.8149], ["O", 0.1769, 0.6772, 0.8298], ["O", 0.0738, 0.7202, 0.6426], ["O", 0.2849, 0.7559, 0.445], ["Nb", 0.7955, 0.7447, 0.9426], ["Ga", 0.9542, 0.8135, 0.6511], ["Nb", 0.3779, 0.6723, 0.4739], ["O", 0.5608, 0.969, 0.9044], ["Nb", 0.4529, 0.4444, 0.7331], ["O", 0.3055, 0.2684, 0.656], ["O", 0.0776, 0.6183, 0.4154], ["O", 0.5827, 0.4827, 0.7641], ["O", 0.0907, 0.6665, 0.9806], ["O", 0.8758, 0.7709, 0.6925], ["Nb", 0.2, 0.1091, 0.9046], ["Nb", 0.5251, 0.228, 0.4406], ["O", 0.7452, 0.6733, 0.43], ["O", 0.1786, 0.6121, 0.487], ["O", 0.2552, 0.1672, 0.7982], ["O", 0.9668, 0.231, 0.4206], ["O", 0.2318, 0.9253, 0.8283], ["O", 0.9473, 0.6751, 0.8453], ["Nb", 0.2102, 0.3179, 0.7796], ["O", 0.027, 0.3969, 0.687], ["Nb", 0.9157, 0.3813, 0.5044], ["Nb", 0.2219, 0.3388, 0.955], ["O", 0.6757, 0.4093, 0.9493], ["O", 0.7676, 0.4853, 0.8803], ["Nb", 0.6809, 0.7405, 0.6007], ["O", 0.9384, 0.9495, 0.5269], ["Nb", 0.7157, 0.0244, 0.914], ["O", 0.1021, 0.2626, 0.9748], ["O", 0.7272, 0.6048, 0.4934], ["O", 0.1859, 0.492, 0.9518], ["Nb", 0.1944, 0.7895, 0.8629], ["Nb", 0.9873, 0.1015, 0.5355], ["Nb", 0.3188, 0.1039, 0.6553], ["O", 0.6802, 0.6684, 0.9733], ["O", 0.044, 0.3232, 0.4801], ["O", 0.772, 0.7234, 0.5608], ["O", 0.8317, 0.5073, 0.6531], ["O", 0.1816, 0.4822, 0.6475], ["O", 0.4874, 0.7734, 0.9463], ["O", 0.5185, 0.2511, 0.4853], ["O", 0.7681, 0.7494, 0.8929], ["O", 0.1084, 0.106, 0.8626], ["O", 0.375, 0.6633, 0.5249], ["Nb", 0.7047, 0.4173, 0.7381], ["Nb", 0.041, 0.6251, 0.9312], ["O", 0.6395, 0.8865, 0.6106], ["O", 0.1696, 0.3111, 0.733], ["O", 0.9559, 0.7579, 0.9187], ["O", 0.0361, 0.0064, 0.79], ["O", 0.2852, 0.973, 0.478], ["O", 0.302, 0.0508, 0.6972], ["O", 0.1112, 0.1311, 0.5097], ["Nb", 0.8697, 0.9825, 0.7807], ["O", 0.7641, 0.86, 0.4775], ["O", 0.9042, 0.4966, 0.5382], ["O", 0.8983, 0.238, 0.5287], ["O", 0.3185, 0.4338, 0.7024], ["O", 0.6062, 0.2028, 0.9755], ["O", 0.8803, 0.5983, 0.9539], ["O", 0.0544, 0.8681, 0.8679], ["O", 0.359, 0.3196, 0.9778], ["O", 0.8848, 0.8256, 0.9829], ["O", 0.9469, 0.0609, 0.4701], ["O", 0.9211, 0.2408, 0.6371], ["Nb", 0.0433, 0.106, 0.6358], ["O", 0.5515, 0.6752, 0.5799], ["O", 0.3282, 0.0389, 0.8947], ["O", 0.002, 0.6094, 0.7738], ["O", 0.4061, 0.5464, 0.4469], ["O", 0.2241, 0.1952, 0.44], ["O", 0.9387, 0.531, 0.4688], ["Nb", 0.7651, 0.5125, 0.4473], ["Nb", 0.0515, 0.6535, 0.4664], ["O", 0.1507, 0.0503, 0.9466], ["O", 0.4664, 0.0608, 0.6408], ["O", 0.2821, 0.7052, 0.6786], ["O", 0.4864, 0.8338, 0.6702], ["O", 0.7151, 0.8875, 0.9486], ["O", 0.673, 0.2116, 0.4263], ["O", 0.8424, 0.3279, 0.9888], ["Nb", 0.767, 0.6487, 0.6756], ["O", 0.9039, 0.9478, 0.7332], ["Nb", 0.7564, 0.8821, 0.7165], ["O", 0.5202, 0.746, 0.469], ["O", 0.788, 0.3179, 0.702], ["O", 0.8868, 0.9059, 0.4169]]}, "structure_after_r2scan": {"lattice_angstrom": [[11.782, 0.0, 0.0], [0.0, 11.782, 0.0], [0.0, 0.0, 37.647]], "sites_fractional": [["Ga", 0.9981, 0.9714, 0.3921], ["In", 0.2634, 0.2796, 0.3913], ["Ga", 0.9761, 0.5135, 0.3863], ["In", 0.2665, 0.7606, 0.3908], ["Ga", 0.4647, 0.0129, 0.3835], ["In", 0.7908, 0.2631, 0.3918], ["Ga", 0.4848, 0.4812, 0.4043], ["In", 0.7762, 0.7817, 0.392], ["As", 0.1059, 0.3811, 0.3544], ["As", 0.3702, 0.1454, 0.345], ["As", 0.1135, 0.8584, 0.3514], ["As", 0.3972, 0.6181, 0.3572], ["As", 0.6202, 0.3713, 0.3546], ["As", 0.8962, 0.1152, 0.3527], ["As", 0.6091, 0.8828, 0.3571], ["As", 0.8725, 0.6402, 0.3473], ["Ga", 0.0004, 0.2466, 0.3131], ["In", 0.2428, 0.995, 0.3128], ["Ga", 0.999, 0.7483, 0.3103], ["In", 0.2524, 0.5031, 0.315], ["Ga", 0.5104, 0.2597, 0.312], ["In", 0.7484, 0.0018, 0.3142], ["Ga", 0.5018, 0.7485, 0.3147], ["In", 0.742, 0.4949, 0.3131], ["As", 0.1151, 0.125, 0.2738], ["As", 0.385, 0.375, 0.2738], ["As", 0.1151, 0.625, 0.2738], ["As", 0.385, 0.875, 0.2738], ["As", 0.6151, 0.125, 0.2738], ["As", 0.885, 0.375, 0.2738], ["As", 0.6151, 0.625, 0.2738], ["As", 0.885, 0.875, 0.2738], ["Ga", 0.0, 0.0, 0.2347], ["In", 0.25, 0.25, 0.2347], ["Ga", 0.0, 0.5, 0.2347], ["In", 0.25, 0.75, 0.2347], ["Ga", 0.5, 0.0, 0.2347], ["In", 0.75, 0.25, 0.2347], ["Ga", 0.5, 0.5, 0.2347], ["In", 0.75, 0.75, 0.2347], ["As", 0.1151, 0.375, 0.1956], ["As", 0.385, 0.125, 0.1956], ["As", 0.1151, 0.875, 0.1956], ["As", 0.385, 0.625, 0.1956], ["As", 0.6151, 0.375, 0.1956], ["As", 0.885, 0.125, 0.1956], ["As", 0.6151, 0.875, 0.1956], ["As", 0.885, 0.625, 0.1956], ["Ga", 0.0, 0.25, 0.1565], ["In", 0.25, 0.0, 0.1565], ["Ga", 0.0, 0.75, 0.1565], ["In", 0.25, 0.5, 0.1565], ["Ga", 0.5, 0.25, 0.1565], ["In", 0.75, 0.0, 0.1565], ["Ga", 0.5, 0.75, 0.1565], ["In", 0.75, 0.5, 0.1565], ["As", 0.1151, 0.125, 0.1174], ["As", 0.385, 0.375, 0.1174], ["As", 0.1151, 0.625, 0.1174], ["As", 0.385, 0.875, 0.1174], ["As", 0.6151, 0.125, 0.1174], ["As", 0.885, 0.375, 0.1174], ["As", 0.6151, 0.625, 0.1174], ["As", 0.885, 0.875, 0.1174], ["Ga", 0.0044, 0.9975, 0.0798], ["In", 0.2506, 0.2494, 0.0774], ["Ga", 0.9957, 0.5032, 0.0819], ["In", 0.2589, 0.7479, 0.0768], ["Ga", 0.4992, 0.997, 0.0766], ["In", 0.7469, 0.2504, 0.0752], ["Ga", 0.4997, 0.5002, 0.0773], ["In", 0.7471, 0.7493, 0.0773], ["As", 0.1097, 0.3869, 0.0431], ["As", 0.3777, 0.1161, 0.0374], ["As", 0.117, 0.8737, 0.0393], ["As", 0.4006, 0.6318, 0.0331], ["As", 0.6135, 0.386, 0.0374], ["As", 0.8906, 0.1115, 0.0404], ["As", 0.6193, 0.8742, 0.0346], ["As", 0.8719, 0.6038, 0.0425], ["Ga", 0.981, 0.2657, 0.0066], ["In", 0.2435, 0.992, 0.9952], ["Ga", 0.9919, 0.7349, 0.0107], ["In", 0.218, 0.5436, 0.0058], ["Ga", 0.4964, 0.2503, 0.0033], ["In", 0.791, 0.96, 0.998], ["Ga", 0.5538, 0.7279, 0.9902], ["In", 0.764, 0.4821, 0.9899], ["O", 0.7751, 0.367, 0.4795], ["O", 0.0141, 0.4735, 0.9029], ["O", 0.8442, 0.4433, 0.4079], ["O", 0.3376, 0.9295, 0.4001], ["Nb", 0.4287, 0.8696, 0.9211], ["Ga", 0.6602, 0.7235, 0.4712], ["O", 0.165, 0.4104, 0.8], ["O", 0.1106, 0.0265, 0.4235], ["O", 0.2384, 0.2469, 0.9101], ["O", 0.6792, 0.9304, 0.684], ["O", 0.1859, 0.9989, 0.6236], ["Nb", 0.2786, 0.0346, 0.437], ["O", 0.7577, 0.5019, 0.7187], ["Nb", 0.0508, 0.1698, 0.455], ["O", 0.0519, 0.211, 0.7975], ["O", 0.4435, 0.1011, 0.4273], ["Nb", 0.1543, 0.0145, 0.8179], ["O", 0.6136, 0.4358, 0.434], ["O", 0.7961, 0.0676, 0.9543], ["Nb", 0.897, 0.7729, 0.8648], ["O", 0.6827, 0.1572, 0.9058], ["O", 0.1554, 0.6651, 0.9044], ["O", 0.3653, 0.9262, 0.9617], ["O", 0.3358, 0.7907, 0.8868], ["O", 0.8221, 0.9394, 0.8844], ["O", 0.4168, 0.3391, 0.4117], ["Nb", 0.8918, 0.3743, 0.8816], ["O", 0.1218, 0.1559, 0.6642], ["Ga", 0.8349, 0.6243, 0.5259], ["Nb", 0.8887, 0.318, 0.6693], ["Nb", 0.1995, 0.313, 0.6823], ["Nb", 0.3832, 0.6587, 0.5744], ["O", 0.3627, 0.3226, 0.7687], ["O", 0.6303, 0.6149, 0.6475], ["O", 0.9686, 0.9243, 0.6446], ["O", 0.2257, 0.6094, 0.5887], ["O", 0.8587, 0.8407, 0.8199], ["O", 0.9296, 0.7183, 0.5007], ["O", 0.4772, 0.5478, 0.7097], ["O", 0.6798, 0.702, 0.7107], ["Nb", 0.731, 0.2442, 0.9476], ["Nb", 0.9008, 0.2446, 0.8065], ["O", 0.393, 0.5802, 0.6272], ["O", 0.7967, 0.331, 0.777], ["O", 0.5614, 0.3109, 0.7129], ["O", 0.9564, 0.4029, 0.829], ["O", 0.8614, 0.2266, 0.8521], ["O", 0.8402, 0.098, 0.7889], ["O", 0.8217, 0.6903, 0.6302], ["O", 0.3741, 0.7997, 0.5839], ["O", 0.0148, 0.0866, 0.582], ["O", 0.7168, 0.8895, 0.763], ["O", 0.8751, 0.2786, 0.9205], ["Nb", 0.4378, 0.6416, 0.6714], ["Nb", 0.9109, 0.8813, 0.4763], ["O", 0.0413, 0.8086, 0.4569], ["Ga", 0.5567, 0.9119, 0.6524], ["Nb", 0.203, 0.5906, 0.6371], ["Nb", 0.0532, 0.5311, 0.8146], ["O", 0.1794, 0.6378, 0.8313], ["O", 0.0702, 0.6743, 0.6424], ["O", 0.2796, 0.7552, 0.4451], ["Nb", 0.7982, 0.7266, 0.9433], ["Ga", 0.9506, 0.77, 0.6491], ["Nb", 0.3671, 0.662, 0.4731], ["O", 0.561, 0.9447, 0.9054], ["Nb", 0.4526, 0.4005, 0.7335], ["O", 0.3188, 0.2269, 0.6628], ["O", 0.0598, 0.6022, 0.4165], ["O", 0.5762, 0.4396, 0.765], ["O", 0.0913, 0.6481, 0.9816], ["O", 0.8732, 0.7305, 0.6911], ["Nb", 0.2056, 0.0879, 0.9046], ["Nb", 0.5315, 0.2437, 0.4401], ["O", 0.723, 0.6552, 0.429], ["O", 0.1751, 0.6036, 0.485], ["O", 0.2531, 0.1243, 0.7985], ["O", 0.9606, 0.2275, 0.4217], ["O", 0.2348, 0.8873, 0.8282], ["O", 0.9479, 0.639, 0.846], ["Nb", 0.2102, 0.2733, 0.7789], ["O", 0.0267, 0.3472, 0.6883], ["Nb", 0.91, 0.3712, 0.5053], ["Nb", 0.2269, 0.3218, 0.9544], ["O", 0.6773, 0.3876, 0.9493], ["O", 0.7705, 0.4521, 0.8803], ["Nb", 0.6756, 0.7065, 0.6007], ["O", 0.9293, 0.9364, 0.5248], ["Nb", 0.7163, 0.0006, 0.9135], ["O", 0.109, 0.2479, 0.9758], ["O", 0.7168, 0.5928, 0.4934], ["O", 0.1879, 0.4749, 0.9527], ["Nb", 0.1943, 0.7546, 0.8635], ["Nb", 0.9802, 0.0879, 0.533], ["Nb", 0.3005, 0.0613, 0.6568], ["O", 0.685, 0.6497, 0.9746], ["O", 0.0384, 0.3171, 0.4813], ["O", 0.7654, 0.7066, 0.5604], ["O", 0.8311, 0.4658, 0.6554], ["O", 0.1801, 0.4364, 0.6465], ["O", 0.491, 0.7486, 0.9461], ["O", 0.5166, 0.2552, 0.4849], ["O", 0.768, 0.7199, 0.8934], ["O", 0.1123, 0.072, 0.8632], ["O", 0.3694, 0.6403, 0.5242], ["Nb", 0.7029, 0.375, 0.7393], ["Nb", 0.0398, 0.5978, 0.9329], ["O", 0.631, 0.849, 0.6132], ["O", 0.1713, 0.2577, 0.7325], ["O", 0.9562, 0.7332, 0.9188], ["O", 0.0328, 0.9667, 0.791], ["O", 0.2864, 0.9812, 0.4786], ["O", 0.2807, 0.9994, 0.6973], ["O", 0.106, 0.1244, 0.5094], ["Nb", 0.867, 0.944, 0.7808], ["O", 0.756, 0.8451, 0.475], ["O", 0.9005, 0.4868, 0.5389], ["O", 0.8944, 0.2259, 0.5292], ["O", 0.3081, 0.4026, 0.7055], ["O", 0.61, 0.1845, 0.9778], ["O", 0.8828, 0.5771, 0.9552], ["O", 0.055, 0.8342, 0.8664], ["O", 0.3626, 0.3074, 0.978], ["O", 0.889, 0.8113, 0.9823], ["O", 0.9425, 0.0537, 0.4708], ["O", 0.9167, 0.195, 0.64], ["Nb", 0.0405, 0.0614, 0.632], ["O", 0.549, 0.637, 0.5798], ["O", 0.3346, 0.0167, 0.8963], ["O", 0.0071, 0.5739, 0.7741], ["O", 0.4052, 0.5459, 0.4435], ["O", 0.2175, 0.1975, 0.4401], ["O", 0.9249, 0.5211, 0.4698], ["Nb", 0.7559, 0.4972, 0.4482], ["Nb", 0.0445, 0.6427, 0.4652], ["O", 0.1573, 0.0345, 0.9472], ["O", 0.4499, 0.017, 0.6438], ["O", 0.2793, 0.6556, 0.6784], ["O", 0.4817, 0.7889, 0.6721], ["O", 0.7149, 0.8656, 0.9488], ["O", 0.6776, 0.1993, 0.4286], ["O", 0.8458, 0.3142, 0.9887], ["Nb", 0.7644, 0.607, 0.6753], ["O", 0.9022, 0.9056, 0.7336], ["Nb", 0.7535, 0.8414, 0.7167], ["O", 0.5089, 0.738, 0.4713], ["O", 0.7876, 0.2753, 0.7047], ["O", 0.8836, 0.8988, 0.4177]]}, "definitions": "The barrier for holes is the channel's valence edge less the insulator's, and that for electrons is the insulator's conduction edge less the channel's. By our own rule, the glass's valence edge passes over one filled level for every 20 anions, which in oxides usually puts it 0.2 to 0.7 eV under the highest, and with nitrogen can put it further. Its conduction edge passes over up to as many empty levels that are spread over fewer than ten atoms.", "run_times": ["r²SCAN and HSE06 on the channel's crystal in our DFT code (8 atoms): 279 s on 16 vCPUs (AMD EPYC).", "melt, quench and vibrations of the glass with PET-MAD, 6 runs (102 atoms): 2,081 to 2,597 s each on 4 vCPUs (AMD EPYC).", "r²SCAN relaxation of the glass in our DFT code, 6 runs (102 atoms): 242 to 1,016 s each on 16 vCPUs (AMD EPYC, Intel Xeon).", "levels of the glass in our DFT code, once with HSE06 and twice with dielectric-dependent PBE0, 6 runs (102 atoms): 358 to 429 s each on 16 vCPUs (AMD EPYC).", "melt and quench of the insulator on the channel with PET-MAD, 10 runs (236 atoms): 868 to 1,286 s each on 16 vCPUs (AMD EPYC).", "r²SCAN relaxation of the stack in our DFT code, 10 runs (236 atoms): 397 to 866 s each on 16 vCPUs (AMD EPYC, Intel Xeon)."]}